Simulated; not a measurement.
{"formula": "TiFeIrAl", "space_group": "F-43m", "property": "self-trapping of a carrier as a small polaron", "of": {"carrier": "hole"}, "method": {"name": "r²SCAN supercell at one k-point, searched from several distortions in PBEsol, with the carrier's self-interaction avoided by taking its energy from an orbital of the distorted, neutral cell and its forces from a run with a twentieth of it", "program": "VASP 6.6.1, with our DFT code for the permittivities", "known_error": "In 34 cases in oxides and halides, of which only three were free holes, it agreed with measurement on whether a carrier traps itself."}, "notes": ["The values leave out spin–orbit coupling.", "The remaining notes are on the crystal's structure and ground state.", "In an intermetallic compound, boride, carbide or silicide of a transition metal, the gap in r²SCAN can be too wide as well as too narrow."], "structure": {"cell": {"a": 5.946}, "sites": [["Ti", "4a", 0, 0, 0], ["Fe", "4c", 0.25, 0.25, 0.25], ["Ir", "4d", 0.75, 0.75, 0.75], ["Al", "4b", 0.5, 0.5, 0.5]], "relaxed_in": "r²SCAN", "starting_structure": "a calculated one from the Open Quantum Materials Database"}, "values": {"trapping_energy_eV": 0.0}, "ground_state": {"method": "r²SCAN", "program": "our DFT code", "energy_above_hull_meV_per_atom": 0, "magnetic_order": "none"}, "notes_on_the_results": {"notes": ["The supercell has 64 atoms, and its images lie 10.3 Å apart. In that cell, at one mean-value k-point, away from Γ, VASP relaxed three starting distortions with PBEsol, in which none bound the hole, and then the likeliest of them with r²SCAN. In r²SCAN, at that k-point, the undistorted cell's highest filled orbital is 47% on Fe, 27% on Ti and 24% on Ir, counting only what lies within spheres about the atoms.", "No self-trapped hole was found. From the likeliest starting structure it spread too far to count as localised in both functionals, even when the forces that it exerts on the atoms were artificially increased. So the trapping energy is given as 0. A large polaron, wider than the cell, isn't ruled out.", "A starting distortion around a single atom was calculated for Fe, Ir and Ti, and for no other element. A lower state may have been missed, since the starting structures covered not the site of Al. The ions of Fe are kept low-spin, and the method hasn't been tested on them."]}, "run_times": {"this_property": ["Our DFT code, r²SCAN single point (4 atoms, 6×6×6 k-mesh): 3 s on 4 vCPUs (AMD EPYC).", "Our DFT code, r²SCAN DFPT Γ-point phonons, permittivity and Born charges with their ground state (4 atoms, 9×9×9 k-mesh, 14×14×14 k-mesh for the density and further k-points of its own for the field's response): 46 s on 4 vCPUs (AMD EPYC)."]}}